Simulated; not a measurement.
{"formula": "Ca6MgCu2", "space_group": "Immm", "property": "electric field gradients and quadrupole couplings", "method": {"name": "r²SCAN", "program": "dft", "known_error": "In our tests on 74 crystals, 83 quadrupole couplings of various elements lay typically 10% from the measured ones, and within 25% four times in five, though small ones can be far off."}, "notes": ["The gradients are for atoms at rest. Vzz is the tensor's principal value of largest size. A coupling is the size of eQVzz/h, for the isotope's tabulated quadrupole moment Q (Stone, IAEA, INDC(NDS)-0833, 2021). A site's number counts its element's sites in the structure's order."], "caution": "Some of these results are doubtful; see the notes after them.", "structure": {"cell": {"a": 9.904, "b": 10.198, "c": 11.12}, "sites": [["Ca", "8l", 0, 0.196, 0.2438], ["Ca", "8m", 0.3178, 0, 0.3339], ["Ca", "8n", 0.2909, 0.1818, 0], ["Mg", "2a", 0, 0, 0], ["Mg", "2c", 0.5, 0.5, 0], ["Cu", "4g", 0, 0.3077, 0], ["Cu", "4j", 0.5, 0, 0.1127]], "relaxed_in": "r²SCAN", "starting_structure": "a calculated one from the Alexandria database"}, "values": {"sites": {"Ca1": {"Vzz_1e21_V_per_m2": 1.26, "asymmetry": 0.85, "isotope": "43Ca", "quadrupole_coupling_size_MHz": 1.24, "highest_NQR_line_MHz": 0.245}, "Ca2": {"Vzz_1e21_V_per_m2": -0.77, "asymmetry": 0.13, "isotope": "43Ca", "quadrupole_coupling_size_MHz": 0.76, "highest_NQR_line_MHz": 0.163}, "Ca3": {"Vzz_1e21_V_per_m2": -1.98, "asymmetry": 0.13, "isotope": "43Ca", "quadrupole_coupling_size_MHz": 1.95, "highest_NQR_line_MHz": 0.418}, "Mg1": {"Vzz_1e21_V_per_m2": -0.63, "asymmetry": 0.03, "isotope": "25Mg", "quadrupole_coupling_size_MHz": 3.01, "highest_NQR_line_MHz": 0.904}, "Mg2": {"Vzz_1e21_V_per_m2": -0.15, "asymmetry": 0.14, "isotope": "25Mg", "quadrupole_coupling_size_MHz": 0.72, "highest_NQR_line_MHz": 0.215}, "Cu1": {"Vzz_1e21_V_per_m2": 2.3, "asymmetry": 0.76, "Vzz_axis": "along c", "isotope": "63Cu", "quadrupole_coupling_size_MHz": 12.2, "highest_NQR_line_MHz": 6.69}, "Cu2": {"Vzz_1e21_V_per_m2": 2.48, "asymmetry": 0.72, "Vzz_axis": "along a", "isotope": "63Cu", "quadrupole_coupling_size_MHz": 13.2, "highest_NQR_line_MHz": 7.13}}}, "ground_state": {"method": "r²SCAN", "program": "dft", "energy_above_hull_meV_per_atom": 28, "magnetic_order": "none"}, "notes_on_the_results": {"notes": ["By Löwdin's projections, Cu1's d orbitals hold 9.79 electrons, and dxy + dx²−y² − (dxz + dyz)/2 − dz² is +0.01, with z along the axis of Vzz; Cu2's d orbitals hold 9.79 electrons, and dxy + dx²−y² − (dxz + dyz)/2 − dz² is 0.00, with z along the axis of Vzz. These counts move charge from anions to cations, so they compare only between sites with like neighbours, and to about 0.03 electron. A positive imbalance makes Vzz more positive, but uneven p orbitals, which aren't counted, often outweigh it.", "At Ca1, Ca2, Ca3, Mg1 and Mg2, a coarser mesh of k-points may change the gradient by up to a quarter, or by 0.04 × 10²¹ V/m² where it is small.", "Where the asymmetry is near 1, Vzz's sign and axis say little."]}, "run_times": {"this_property": ["r²SCAN single point with electric field gradients, 2 runs (18 atoms): 14 s (192 k-points) and 39 s (7×7×7 k-mesh) on 16 vCPUs.", "r²SCAN single point (18 atoms, 192 k-points): 53 s on 16 vCPUs (Intel Xeon).", "Together these used 28 vCPU-minutes."]}}